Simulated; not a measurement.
{"formula": "Sr2Nb2O7", "space_group": "Cmcm", "property": "core-level shift in X-ray photoemission", "of": {"line": "O 1s", "reference": "IrO₂, in space group 136"}, "method": {"name": "r²SCAN without spin–orbit coupling, with a core electron taken out of one atom in a supercell of 132 atoms, and the valence electrons relaxed (ΔSCF). Our own script subtracts the reference crystal's result", "program": "VASP 6.6.1, with our DFT code and pydefect 0.10.1 for a charged supercell's images", "known_error": "In our tests on 16 lines of oxides with a gap, 11 shifts were 0.4 to 1.5 eV above the measured ones, by 1.1 on average, and the others, which were Ti's and those of the narrow-gap Bi₂O₂Se, were up to 0.8 below them."}, "notes": ["The hole leaves the supercell charged. The screening part includes a correction of +0.36 eV for its periodic images, with the electrons' permittivity of 4.2 to 4.7 that our DFT code gives in r²SCAN.", "Counted from the valence band's top, as the known error's measurements of such crystals are too, a shift tells as much of that top as of the atom's charge. Counted from the Fermi level, as most spectra are, the line would lie higher by up to that top's real distance from the conduction band. The top is r²SCAN's, whose error differs between kinds of state, so a small shift between two crystals with unlike tops may be the functional's.", "The sites of O are numbered as the structure lists them, and a value without a site is the mean over its atoms.", "A positive shift is a higher binding energy than the reference's. The initial-state part is from the level's depth in the ground state, and the screening part is positive where the hole is screened less well than in the reference. Satellites, vibrations and surfaces are left out.", "The level's depth is from the crystal's own cell, and the screening part from two runs of the supercell with the same settings, with the hole and without. There the hole's atom is a species of its own, and the others may have softer PAW files.", "The reference was calculated at its measured structure.", "The remaining notes are on the crystal's structure and ground state.", "The gap in r²SCAN is typically 20 to 30% too narrow, by our tests."], "values": {"binding_energy_from_the_valence_band_top_eV": 527.89, "binding_energy_shift_eV": -2.11, "initial_state_part_eV": -3.41, "screening_part_eV": 1.3, "binding_energy_from_the_valence_band_top_by_site_eV": {"O1": 527.55, "O2": 528.13, "O3": 527.93, "O4": 527.89, "O5": 527.92}, "binding_energy_shift_by_site_eV": {"O1": -2.45, "O2": -1.87, "O3": -2.07, "O4": -2.11, "O5": -2.08}, "initial_state_part_by_site_eV": {"O1": -3.72, "O2": -3.18, "O3": -3.34, "O4": -3.36, "O5": -3.46}, "screening_part_by_site_eV": {"O1": 1.27, "O2": 1.3, "O3": 1.27, "O4": 1.24, "O5": 1.39}, "counted_from": "the valence band's top", "reference_counted_from": "the Fermi level"}, "structure": {"cell": {"a": 3.968, "b": 27.192, "c": 5.706}, "sites": [["Sr", "4c", 0, 0.2881, 0.25], ["Sr", "4c", 0, 0.5528, 0.25], ["Nb", "4c", 0, 0.1608, 0.25], ["Nb", "4c", 0, 0.9444, 0.25], ["O", "4a", 0, 0, 0], ["O", "4c", 0, 0.4528, 0.25], ["O", "4c", 0, 0.6504, 0.25], ["O", "8f", 0, 0.0997, 0.0071], ["O", "8f", 0, 0.2072, 0.0117]], "relaxed_in": "r²SCAN", "starting_structure": "a guess, made by putting other elements into another crystal's structure, and relaxing or resizing it with learned potentials"}, "ground_state": {"method": "r²SCAN", "program": "our DFT code", "energy_above_hull_meV_per_atom": 6, "magnetic_order": "none"}, "notes_on_the_results": {"notes": ["The remaining notes are on the crystal's structure and ground state.", "The crystal lies 6 meV per atom above another structure of this formula, in space group Pna2_1."]}, "run_times": {"this_property": ["Our DFT code, r²SCAN DFPT permittivity and Born charges with their ground state (22 atoms, 80 k-points, further k-points of its own for the field's response): 28 s on 16 vCPUs (AMD EPYC).", "pydefect, image-charge correction: 2 s on 4 vCPUs (AMD EPYC).", "Its runs, timed or not, include those on its reference."]}}